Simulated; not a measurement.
{"formula": "Sr2VN3", "space_group": "C2/c", "property": "point defect", "of": {"defect": "S on N's site", "site": ["N", "8f", 0.2239, 0.3399, 0.3666]}, "method": {"name": "r²SCAN supercell at one k-point, searched from several starting structures in PBEsol, relaxed in VASP, given its energies by single points in our DFT code, corrected for its size, and set against HSE06's band edges", "program": "VASP 6.6.1 for the supercells' structures, with our DFT code for their energies, our DFT code for the band edges and the permittivity, and pydefect 0.10.1 for the correction", "known_error": "Twenty donors' levels were 0.15 eV from measured ones on average, but the seven deeper than 0.1 eV were 0.4 off and the worst 1.4; formation energies were 0.5 eV off for Schottky and Frenkel pairs, nearly all in halides, and a like calculation of neutral oxygen vacancies was 0.8 eV off. All those tests but the oxygen vacancies' had VASP's energies for the supercells, and not our DFT code's. The cells weren't relaxed again in our DFT code, which would usually change the energies only slightly. A capture's relaxation and emission peak are more sensitive to that."}, "notes": ["The remaining notes are on the crystal's structure and ground state.", "The gap in r²SCAN is typically 20 to 30% too narrow, by our tests."], "caution": "Some of these results are doubtful; see the notes after them.", "structure": {"cell": {"a": 5.703, "b": 10.987, "c": 12.296, "beta": 90.75}, "sites": [["Sr", "8f", 0.2456, 0.1109, 0.4228], ["Sr", "8f", 0.2464, 0.1973, 0.8539], ["V", "8f", 0.2449, 0.4978, 0.3359], ["N", "4e", 0, 0.0237, 0.25], ["N", "4e", 0, 0.5516, 0.25], ["N", "8f", 0.2239, 0.3399, 0.3666], ["N", "8f", 0.2394, 0.0894, 0.0467]], "relaxed_in": "r²SCAN", "starting_structure": "a calculated one from the Materials Project"}, "values": {"host_band_gap_eV": 2.54, "stable_charges": [1, 0], "further_charges_may_be_stable": true, "transition_levels": [{"charges": "+1/0", "above_valence_band_eV": 2.07, "below_conduction_band_eV": 0.46, "kind": "electron localised at the defect"}], "formation_energy_with_fermi_level_at_valence_band_top_eV": {"+1": -0.14, "0": 1.94}, "formation_energy_with_fermi_level_in_mid_gap_eV": 1.13, "growth_for_these_energies": {"favours_the_defect": "most", "chemical_potentials_from_elements_at_0_K_eV": {"S": -3.25, "N": -1.03}, "in_equilibrium_with": ["solid VN from the Materials Project", "solid SrS from the Materials Project"]}, "unpaired_electrons": {"+1": 0, "0": 1}, "capture_of_a_carrier": {"charge_before": 0, "captures": "hole", "zero_phonon_line_eV": 2.07, "relaxation_energy_eV": 0.42, "mean_phonon_energy_meV": 83, "huang_rhys_factor": 5.0, "classical_barrier_to_nonradiative_capture_eV": 1.63, "emission_peak_if_radiative_eV": 1.65, "emission_width_at_300_K_eV": 0.46}}, "ground_state": {"method": "r²SCAN", "program": "our DFT code", "energy_above_hull_meV_per_atom": 0, "magnetic_order": "none"}, "notes_on_the_results": {"notes": ["Charges from +1 to −1 were calculated, in a supercell of 72 atoms whose images lie 10.2 Å apart. There, at one mean-value k-point, away from Γ, VASP relaxed eleven defect structures with PBEsol, and then, with r²SCAN, the best at each charge that the defect held. A relaxation stops, often at its first step in the second functional, once it is predicted to gain under 4 meV more in the first or 8 meV in the second, and that gain is counted. One that runs out of steps may have up to 50 meV left. The size correction (after Kumagai and Oba) uses a static permittivity of 15 to 25 by axis. Of three sites it is on the one that is lowest at a charge of +1, by 1.23 and 1.40 eV in PBEsol. Its other charges were started only there, and on another site its levels may differ. Of the four sites that N has, only three were calculated.", "Aligned by the mean electrostatic potential, HSE06's valence-band top lies 0.40 eV below r²SCAN's, and its conduction-band bottom 0.28 eV above r²SCAN's, whose gap is 1.85 eV with the supercell's settings. Unless it is said below, a deep level stays put while those edges move, so its depth changes by that edge's shift.", "The formation energies and levels are from single points in our DFT code with r²SCAN, at the same k-point, on the structures that VASP relaxed: the perfect cell's and the defect's at charges of +1 and 0, and also as the trapped electron distorts it. The elements' energies are our DFT code's too, as the chemical potentials are. The structures, the spins, the orbitals that decide which states count and the relaxation that follows a capture are VASP's. So are r²SCAN's own gap and band edges above.", "At the level (+1/0) the electron is localised on a single V (one with 3 N and 1 S neighbours). Its energy is taken from the orbital that it fills, in the distorted cell with that orbital empty, since r²SCAN would spread it out, and moves with the conduction-band bottom from r²SCAN to HSE06. It isn't known whether the defect can turn negative, since no starting structure put a second electron into the first one's distortion.", "At a charge of +1, it has 1 V at 2.24 Å and 5 Sr at 2.71 to 3.13 Å, where N had 1 V at 1.78 Å and 5 Sr at 2.61 to 3.01 Å. At a charge of 0 the defect has the localised electron. 66% of its orbital is on one V, with 9% on another V nearby. The first V's 3 bonds to N, of 1.72 to 1.79 Å, lengthen by between 0.02 and 0.07 Å, and its bond to S, of 2.24 Å, lengthens by 0.02 Å.", "At a charge of 0 the defect can capture a hole from the valence-band top, which frees 2.07 eV. The atoms then move, by 1.5 amu^½ Å in mass-weighted distance, and give 0.42 eV to phonons, so the emission peaks at 1.65 eV. Of that relaxation, 0.18 eV is the correction for the cell's size, mostly for the ions' polarisation beyond it. The motion and its forces are only those within the cell. By the forces that set off that motion, the phonons' mean energy is 83 meV, and so the Huang–Rhys factor is 5.0. That makes the band 0.44 eV wide at half its height in the cold, and 0.46 eV at 300 K. The two states' parabolas cross 1.6 eV up, which is the classical barrier to capture without light. Any error in HSE06's gap passes into these energies. Stiff modes rule the phonons' mean energy, so the Huang–Rhys factor is a lower bound. In our tests in GaN, this method's emission peaks were 0.15 to 0.9 eV too low.", "At a charge of −1 the extra electrons spread widely from each of the search's usual starting structures that settled in PBEsol, whose conduction band lies too low. So three distorted starting structures were relaxed again at a k-point where that band lies 0.28 eV higher. None gave a settled structure with those electrons localised in the gap. A DX centre isn't ruled out.", "N₂ is taken as no richer than at 1000 K and 1 bar, and all else is at 0 K. With the Fermi level less than 0.14 eV above the valence-band top its energy is below zero, so it would form until it had pushed the Fermi level back. The supercell's shape and volume were held, and the strain around this S reaches its images, so the formation energies may be too high or too low.", "Only the nearest neighbours are listed, so longer bonds may be left out. HSE06 often makes so wide a gap too narrow, by a few tenths of an eV or, in the widest, by over 2 eV, so levels may lie further from one edge or both than is given, and one just inside the true gap may be missed. The edges' error also passes into the formation energies of charged states, and of those with a shallow or localised carrier."]}, "run_times": {"this_property": ["Our DFT code, r²SCAN single point, 5 runs: from 16 s (24 atoms, 30 k-points) to 2.3 min (72 atoms, 1 k-point, spin-polarised) on 4 vCPUs, summing to 4.8 min.", "Our DFT code, HSE06 single point with band energies (24 atoms, 30 k-points, bands at 5 k-points): 4.6 min on 16 vCPUs (AMD EPYC).", "Our DFT code, r²SCAN single point with band energies (24 atoms, 75 k-points, bands at 4 k-points): 12 s on 16 vCPUs (AMD EPYC).", "Our DFT code, r²SCAN single point with band energies (24 atoms, 75 k-points, bands at 13 k-points): 3.2 min on 4 vCPUs (Intel Xeon).", "Our DFT code, r²SCAN DFPT Γ-point phonons, permittivity and Born charges with their ground state (24 atoms, 48 k-points, further k-points of its own for the field's response): 99 s on 16 vCPUs (AMD EPYC).", "pydefect, finite-size charge corrections, 14 runs: 2 to 4 s each on 4 vCPUs (AMD EPYC), summing to 35 s.", "Its runs, timed or not, include those on the perfect crystal, and any on an element, but not those behind its hull of competing phases."]}}